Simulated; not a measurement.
{"series": "Selective deposition: each precursor, with no inhibitor, on two surfaces. The first is bare Ru(0001), and the second is chlorinated monoclinic HfO₂(-111), with 2.3 terminal Cl and 6.9 bridging Cl per nm²", "what_changes": "the precursor", "about": "These values are gathered from the members' own records, and the series may have further members that aren't given here. A pair of members is compared in the methods that have both. The methods disagree on it if two put it in opposite orders, each by more than any stated margin, and it's otherwise too close to tell if one is within that margin. Signs are counted likewise. A percentage is null where the mean size is within the margin. Agreement between methods doesn't show that they're right.", "quantities": [{"quantity": "log₁₀ of the precursor's uptake on the first surface over that on the second, at 250 °C", "methods_and_checks": ["Plane-wave PAW DFT, on periodic slabs. Learned potentials quenched any glass and proposed the poses and paths, and r²SCAN+rVV10 refined the lowest, so it gives the structures, bond lengths and charges. The other functionals' energies are single points on those structures, with hybrids only where the slab has a gap. A lower pose or path may exist, and only a few sorts of first reaction were searched. Rates are by transition-state theory, with the precursor at 10 Pa, and some vibrations only estimated. They can't exceed the collisions, so methods that reach that limit agree whatever their barriers. The precursor's uptake is how often an empty site gains it for at least a second. Where the bound molecule stays that long, every collision is assumed to count, less any that a calculated saddle before that state turns back. Otherwise it's the collisions times the chance of its likeliest reaction that leaves its central atom there. It has a range where a product can fall back or carry that atom off, or where the whole molecule, if it ignored its neighbours, would fill most sites but leaves within a second, as the further step that uses that state up takes a second or no time. Where r²SCAN+rVV10 has a by-product leave within that second, its calculated exit is the further step, and gives no range. A method that gives a member such a range has no value for it, so the tallies leave it out, and can overstate the agreement. An H that splits off on a metal is assumed not to return. rev-vdW-DF2 and optB88-vdW are close kin, so their agreement shows little. A star marks what is bound to the surface, and ·H a molecule or ligand that has taken up a hydrogen. This method's transition states missed our check against measurements: r²SCAN+rVV10 put 18 of 19, mostly of small molecules on silicon and metals, lower against the gas than experiments do, and was off by 0.38 eV on average (76% of their mean size, or 3.7 decades in a rate at 250 °C), and rev-vdW-DF2 by 0.30 eV (59%). A second check judged r²SCAN+rVV10's mean errors by pass marks that we fixed beforehand. Its measurements are mostly of small molecules, and its desorptions mostly of weakly bound ones, near 200 K. The 55 free-energy barriers to desorption from metals were 22% off, mostly too high, which passes, but is no better than guessing one value for all (rev-vdW-DF2 was 30% off, mostly too low, and misses). Without Au and Ag r²SCAN+rVV10's error is 32%, which would miss. The 31 on bare oxides and graphite were 18% off, which passes (rev-vdW-DF2 was 29% off, and misses). The 20 prefactors of desorption were 1.5 decades off, mostly too high, which only just passes, but is no better than guessing one value for all. The 16 free-energy barriers to a first reaction on metals were 26% off, mostly too low, which misses (rev-vdW-DF2 was 26% off, mostly too low, and misses). The 14 free-energy barriers to a layer's decomposition on metals were 51% off, mostly too high, which misses, and is no better than guessing one value for all (rev-vdW-DF2 was 50% off, and misses). The worst was four times too high, in a perfect layer that left its fragments no free site, and 3 more layers gave no value. The 10 chances that a precursor reacts at a collision were 4.2 decades off, too high in 8, which misses, and is no better than guessing one value for all (rev-vdW-DF2 was 4.0 decades off, too high in 8, and misses). About half of those references are our estimates from the dose that saturates a face, whereas the calculation is for its best site. The 12 chances that H₂ or CH₄ reacts at a collision with a metal were 1.6 decades off, too high in 12, which passes (rev-vdW-DF2 was 1.0 decades off, too high in 10, and passes). The 43 full layers' densities were 27% off, which misses. On metals the outcome was right for 42 of 43 molecules that react on heating, and 18 of 27 that leave whole, which misses. Another 5 of its slowest cases hadn't ended. No rate was checked for a precursor of Mo, Ru or Hf, on a native oxide, or for any precursor on a layer. Such calculations failed our test of whether they predict a measured selectivity. A kinetic rule, which we fixed beforehand, turned their energies into a call of growth on one surface, on the other, or with no selectivity. It was right for 22 of 50 published cases (44%), where always saying “no selectivity” is right for 25. Of the 25 selective cases it got 6 and had 3 backwards, and it called 9 of the other 25 selective. Where all the functionals agreed it was right for 19 of 38. On 24 further cases it got 11, as does that same guess. This tests the slabs, the energies and that rule together, and says nothing of any one energy's accuracy. The simpler comparisons of rates that are given here weren't tested themselves, and neither they nor the methods' agreement should be read as a forecast of whether or where a film grows. Each surface is one small, ideal patch, which is taken to stay as it is. A rate is that of the most reactive site that was found, however scarce, so a face with few such sites can seem as reactive as one with many. Steps, grain boundaries, dirt, later reactions, the precursor's decomposition in the gas and the growth of nuclei are left out, so a ratio of first steps' rates isn't a film's selectivity."], "members": [{"member": "Ru(EtCp)₂ [bis(ethylcyclopentadienyl)ruthenium]", "note": "By r²SCAN+rVV10, on Ru(0001) the precursor binds by 3.2 eV and stays, and is assumed to be taken up at every collision, which is an upper limit, as any barrier on its way in is left out. On Ru(0001) its bound state already has a bond far longer than in the gas, and so is partly reacted. On chlorinated HfO₂ the precursor soon desorbs, and has no reaction, as far as our few DFT runs show, that leaves its central atom there. Its binding on Ru(0001) has these doubts. The bound molecule comes within 2.3 Å of its periodic image, so its energy includes that contact. The bound molecule has a bond far longer than in the gas (Ru–C, by 114%), so it's only loosely called whole. Its binding, and the barriers that count from it, are those of a molecule that has already opened or partly come apart."}, {"member": "Ru(dmbd)(CO)₃ [tricarbonyl(2,3-dimethylbutadiene)ruthenium]", "note": "By r²SCAN+rVV10, on Ru(0001) the precursor binds by 4.1 eV and stays, and is assumed to be taken up at every collision, which is an upper limit, as any barrier on its way in is left out. On chlorinated HfO₂ the precursor is taken up by reacting (Ru(dmbd)(CO)₃ → Ru(dmbd)(CO)₂* + CO), at under 10^-10 s⁻¹. Its calculated uptake is at least tenfold faster on Ru(0001) by all 3 methods.", "r²SCAN+rVV10": 15.7, "rev-vdW-DF2": 16.2, "optB88-vdW": 13.3}, {"member": "Ru(tmm)(CO)₃ [tricarbonyl(trimethylenemethane)ruthenium]", "note": "By r²SCAN+rVV10, on Ru(0001) the precursor binds by 4.2 eV and stays, and is assumed to be taken up at every collision, which is an upper limit, as any barrier on its way in is left out. On Ru(0001) its bound state already has a bond far longer than in the gas, and so is partly reacted. On chlorinated HfO₂ the precursor is taken up by reacting (Ru(tmm)(CO)₃ → Ru(tmm)(CO)₂* + CO), at under 10^-10 s⁻¹. Its calculated uptake is at least tenfold faster on Ru(0001) by all 3 methods. Its binding on Ru(0001) has these doubts. The bound molecule has a bond far longer than in the gas (Ru–C, by 61%), so it's only loosely called whole. Its binding, and the barriers that count from it, are those of a molecule that has already opened or partly come apart.", "r²SCAN+rVV10": 17.1, "rev-vdW-DF2": 17.4, "optB88-vdW": 14.8}, {"member": "RuO₄ [ruthenium tetroxide]", "note": "By r²SCAN+rVV10, on Ru(0001) the precursor binds by 4.8 eV and stays, and is assumed to be taken up at every collision, which is an upper limit, as any barrier on its way in is left out. On chlorinated HfO₂ the precursor is taken up by reacting (Cl* + RuO₄ → RuO₄Cl*, bound by one of its O in the place of that Cl), at under 10^-10 s⁻¹, or at about 10^-8 s⁻¹ if that product, which can fall back, is used up at once. Its calculated uptake is at least tenfold faster on Ru(0001) by all 3 methods. Its binding on Ru(0001) has these doubts. The search for poses also met a reacted state (RuO₄ → RuO₂* + O* + O*) at about -6.7 eV in r²SCAN+rVV10, below the bound molecule and every product on the surface that is given. No path to it is given, so the molecule may be held more firmly than these values and rates suggest. One of its paths starts from a minimum at about -5.3 eV in r²SCAN+rVV10, which lies below the bound molecule but wasn't counted as whole. A molecule that settles there is held more firmly, and may face higher barriers, than is given."}]}, {"quantity": "the precursor's binding energy on the first clean surface less that on the second, in eV, which is negative where the first binds it more strongly", "methods_and_checks": ["Plane-wave PAW DFT, on periodic slabs. Learned potentials quenched any glass and proposed the poses and paths, and r²SCAN+rVV10 refined the lowest, so it gives the structures, bond lengths and charges. The other functionals' energies are single points on those structures, with hybrids only where the slab has a gap. A lower pose or path may exist, and only a few sorts of first reaction were searched. This method's transition states missed our check against measurements: r²SCAN+rVV10 put 18 of 19, mostly of small molecules on silicon and metals, lower against the gas than experiments do, and was off by 0.38 eV on average (76% of their mean size, or 3.7 decades in a rate at 250 °C), and rev-vdW-DF2 by 0.30 eV (59%). A second check judged r²SCAN+rVV10's mean errors by pass marks that we fixed beforehand. Its measurements are mostly of small molecules, and its desorptions mostly of weakly bound ones, near 200 K. The 55 free-energy barriers to desorption from metals were 22% off, mostly too high, which passes, but is no better than guessing one value for all (rev-vdW-DF2 was 30% off, mostly too low, and misses). Without Au and Ag r²SCAN+rVV10's error is 32%, which would miss. The 31 on bare oxides and graphite were 18% off, which passes (rev-vdW-DF2 was 29% off, and misses). The 20 prefactors of desorption were 1.5 decades off, mostly too high, which only just passes, but is no better than guessing one value for all. The 16 free-energy barriers to a first reaction on metals were 26% off, mostly too low, which misses (rev-vdW-DF2 was 26% off, mostly too low, and misses). The 14 free-energy barriers to a layer's decomposition on metals were 51% off, mostly too high, which misses, and is no better than guessing one value for all (rev-vdW-DF2 was 50% off, and misses). The worst was four times too high, in a perfect layer that left its fragments no free site, and 3 more layers gave no value. The 10 chances that a precursor reacts at a collision were 4.2 decades off, too high in 8, which misses, and is no better than guessing one value for all (rev-vdW-DF2 was 4.0 decades off, too high in 8, and misses). About half of those references are our estimates from the dose that saturates a face, whereas the calculation is for its best site. The 12 chances that H₂ or CH₄ reacts at a collision with a metal were 1.6 decades off, too high in 12, which passes (rev-vdW-DF2 was 1.0 decades off, too high in 10, and passes). The 43 full layers' densities were 27% off, which misses. On metals the outcome was right for 42 of 43 molecules that react on heating, and 18 of 27 that leave whole, which misses. Another 5 of its slowest cases hadn't ended. No rate was checked for a precursor of Mo, Ru or Hf, on a native oxide, or for any precursor on a layer. These are calculated steps on ideal slabs, and no forecast of whether or where a film grows, even where the methods agree. A rule that we built on such steps called 22 of 50 published cases of selective deposition rightly (44%), where always saying “no selectivity” gets 25."], "members": [{"member": "Ru(EtCp)₂ [bis(ethylcyclopentadienyl)ruthenium]", "note": "Its binding on Ru(0001) has these doubts. The bound molecule comes within 2.3 Å of its periodic image, so its energy includes that contact. The bound molecule has a bond far longer than in the gas (Ru–C, by 114%), so it's only loosely called whole. Its binding, and the barriers that count from it, are those of a molecule that has already opened or partly come apart.", "r²SCAN+rVV10": -2.43, "rev-vdW-DF2": -2.07, "optB88-vdW": -1.75}, {"member": "Ru(dmbd)(CO)₃ [tricarbonyl(2,3-dimethylbutadiene)ruthenium]", "r²SCAN+rVV10": -3.52, "rev-vdW-DF2": -2.98, "optB88-vdW": -2.46}, {"member": "Ru(tmm)(CO)₃ [tricarbonyl(trimethylenemethane)ruthenium]", "note": "Its binding on Ru(0001) has these doubts. The bound molecule has a bond far longer than in the gas (Ru–C, by 61%), so it's only loosely called whole. Its binding, and the barriers that count from it, are those of a molecule that has already opened or partly come apart.", "r²SCAN+rVV10": -3.66, "rev-vdW-DF2": -3.1, "optB88-vdW": -2.58}, {"member": "RuO₄ [ruthenium tetroxide]", "note": "Its binding on Ru(0001) has these doubts. The search for poses also met a reacted state (RuO₄ → RuO₂* + O* + O*) at about -6.7 eV in r²SCAN+rVV10, below the bound molecule and every product on the surface that is given. No path to it is given, so the molecule may be held more firmly than these values and rates suggest. One of its paths starts from a minimum at about -5.3 eV in r²SCAN+rVV10, which lies below the bound molecule but wasn't counted as whole. A molecule that settles there is held more firmly, and may face higher barriers, than is given.", "r²SCAN+rVV10": -4.39, "rev-vdW-DF2": -3.81, "optB88-vdW": -3.75}]}]}